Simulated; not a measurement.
{"formula": "Mg2PdIn8", "space_group": "P4/mmm", "property": "plasma frequency and Fermi velocity", "method": {"name": "r²SCAN", "program": "The DFT code and BoltzTraP2 26.3.1", "known_error": "In our tests on 28 metals, its plasma frequencies missed the measured ones by 13% in the median and were mostly too high, most of all in the magnets Fe and FeSn, at 1.7 and 2.6 times the measured."}, "notes": ["BoltzTraP2 interpolated the bands from 1320 irreducible k-points. The sums over the Fermi surface are at 300 K, without spin–orbit coupling. The plasma frequency is Drude's, unscreened. All electrons are taken to have one mean free path λ, which isn't calculated. Correlations that make electrons heavier are left out."], "structure": {"cell": {"a": 4.589, "c": 12.274}, "sites": [["Mg", "2g", 0, 0, 0.315], ["Pd", "1a", 0, 0, 0], ["In", "2e", 0, 0.5, 0.5], ["In", "2h", 0.5, 0.5, 0.308], ["In", "4i", 0, 0.5, 0.1293]], "relaxed_in": "r²SCAN", "starting_structure": "a calculated one from the Alexandria database"}, "values": {"plasma_frequency_eV": 6.79, "rms_fermi_velocity_1e5_m_per_s": 10.8, "resistivity_times_mean_free_path_1e-16_ohm_m2": 12.2, "lowest_plasma_frequency_eV": 5.85, "highest_plasma_frequency_eV": 7.21, "resistivity_times_mean_free_path_along_best_axis_1e-16_ohm_m2": 11.1, "resistivity_times_mean_free_path_along_worst_axis_1e-16_ohm_m2": 15.3}, "ground_state": {"method": "r²SCAN", "program": "dft", "energy_above_hull_meV_per_atom": 41, "magnetic_order": "none"}, "notes_on_the_results": {"notes": ["The plasma frequency is 7.21 eV in the ab plane and 5.85 along c, with a root mean square of 6.79. On their own k-mesh, these sums have 0.36 states per eV and atom at the Fermi level.", "The resistivity times λ is 11.1 × 10⁻¹⁶ Ω m² in the ab plane and 15.3 along c, with a harmonic mean of 12.2."]}, "run_times": {"this_property": ["r²SCAN single point with band energies (11 atoms, 196 k-points, bands at 40 k-points): 21 s on 4 vCPUs (AMD EPYC).", "r²SCAN single point with band energies, 8 runs (11 atoms, 196 k-points): from 11 s (bands at 216 k-points) to 44 s (bands at 1,320 k-points) on 16 vCPUs (AMD EPYC), summing to 2.9 min.", "BoltzTraP2, band interpolation and Boltzmann transport, 5 runs (11 atoms, 8 bands): from 11 s (40 irreducible k-points) to 20 s (1,320 irreducible k-points) on 4 vCPUs (AMD EPYC), summing to 76 s.", "Together these used 53 vCPU-minutes."]}}